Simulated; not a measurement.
{"formula": "Nd2GeO5", "space_group": "P2_1/c", "property": "vacancy", "of": {"defect": "O vacancy", "site": ["O", "4e", 0.3943, 0.7128, 0.5154], "charge": 0}, "method": {"name": "r²SCAN supercell, relaxed in a fixed cell", "program": "our DFT code", "known_error": "In 25 pure metals the vacancy's energy was 0.3 eV from the measured one on average and up to 1.1 eV off, and O's in twelve oxides 0.8 eV and up to 1.9; no alloy or metallic compound was checked, and of magnetic compounds only two oxides, whose O vacancies were 0.3 and 0.9 eV too high."}, "notes": ["It is in a supercell of 64 atoms that repeats every 10.1 Å.", "The 4f electrons of Nd are held in the core, so a vacancy's electrons or holes can't change their number here. If they do in the real crystal, the vacancy takes less energy.", "In the compound the chemical potential of O is at most its element's, and wherever it is lower, the vacancy costs less by as much.", "Only the neutral defect was calculated, though in a crystal with a gap a charged one may cost less.", "An element's sites are numbered in the order in which the structure lists them.", "The remaining notes are on the crystal's structure and ground state.", "Nd is calculated as trivalent, with its 4f electrons held in the core, so their moment and levels are left out. Its PAW file is pslibrary's, regenerated with an added f projector that was set by agreement with VASP.", "The gap in r²SCAN is usually too narrow, but the 4f levels that are left out, above all Pr's and Tb's, can really lie inside a wide gap, and make the real one narrower still."], "caution": "The crystal's structure or ground state is in some doubt; see the notes after the results.", "values": {"formation_energy_with_its_atom_put_in_its_element_eV": 3.42, "the_same_with_no_atom_moved_eV": 4.28, "element_as": "O₂ molecules", "change_of_net_moment_without_4f_moments_muB": 0.0}, "structure": {"cell": {"a": 9.501, "b": 7.269, "c": 7.015, "beta": 106.45}, "sites": [["Nd", "4e", 0.0256, 0.1268, 0.2328], ["Nd", "4e", 0.3759, 0.1378, 0.0656], ["Ge", "4e", 0.3001, 0.5894, 0.0313], ["O", "4e", 0.1103, 0.6329, 0.9919], ["O", "4e", 0.1139, 0.1177, 0.9429], ["O", "4e", 0.2892, 0.081, 0.344], ["O", "4e", 0.3848, 0.0508, 0.7341], ["O", "4e", 0.3943, 0.7128, 0.5154]], "relaxed_in": "r²SCAN", "starting_structure": "a calculated one from the Materials Project"}, "ground_state": {"method": "r²SCAN", "program": "our DFT code", "energy_above_hull_meV_per_atom": 0, "magnetic_order_without_4f_moments": "none"}, "notes_on_the_results": {"notes": ["Of the sites that DFT relaxed, the cheapest is O5.", "Relaxing moves the nearest atom, Ge, by 0.26 Å inwards. The distances that shorten by 0.4 Å or more, to under 3.6 Å, are 1 Nd–O from 3.31 to 2.83 Å and 1 Ge–O from 3.96 to 3.55 Å.", "The crystal's gap in r²SCAN is 4.64 eV, and the vacancy leaves 2.0 electrons in it, about 1.2 eV above the valence band.", "A learned potential (PET-OMat) gave DFT its first guesses, and found no other low minimum by pushing the atoms around this vacancy. From the undistorted crystal, DFT reached the same energy. Also relaxed: O4, 0.52 eV higher (its largest move is O's 0.48 Å, its shortest new contact is Nd–O at 2.90 Å and its highest filled level lies about 1.4 eV above the valence band); O1, 1.02 eV higher (its largest move is Ge's 0.34 Å and its highest filled level lies about 1.1 eV above the valence band). Further sites were relaxed only with that potential, which puts O3 and O2 higher, though it can misrank them.", "The remaining notes are on the crystal's structure and ground state.", "Learned potentials relaxed some other structures of this formula and put them higher, and DFT didn't calculate them, so one may still be lower."]}, "run_times": {"this_property": ["The learned potential PET-OMat, relaxations of a supercell with a vacancy (63 atoms, 5 defect positions): 62 s on 16 vCPUs (AMD EPYC).", "Our DFT code, r²SCAN relaxation in a fixed cell, 7 runs (9 k-points): from 33 s (64 atoms, 6 steps) to 50 s (63 atoms, 7 steps) on 16 vCPUs (AMD EPYC), summing to 4.7 min.", "Our DFT code, r²SCAN single point, 18 runs: from 10 s (32 atoms, 36 k-points) to 1.7 min (63 atoms, 18 k-points) on 16 vCPUs, summing to 11 min.", "Our DFT code, r²SCAN single point (32 atoms, 18 k-points): 16 s on 4 vCPUs (Intel Xeon).", "Together these used 4.4 vCPU-hours.", "Its runs, timed or not, include those on the perfect crystal, but not any shared ones behind its element's energy."]}}